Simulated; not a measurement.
{"formula": "CuAuSe2", "space_group": "C2/m", "property": "Bader charges", "method": {"name": "r²SCAN+rVV10, with Bader's analysis of the density", "program": "our DFT code", "known_error": "In our tests on over 100 crystals, our DFT code's and VASP's mean charges of an element differed by 0.01 e in the median, and by about 0.3 e at most, in perchlorates, where our DFT code's match a calculation with all the electrons."}, "notes": ["A Bader charge is not an oxidation state: in a salt it's usually smaller, and in an alloy it also counts how the atoms share the space.", "Our own script averages the atoms' charges, and gives any maximum of the density on a bond between two like atoms of a non-metal or metalloid to those atoms.", "Electrons between the atoms, as in an electride, count as an atom's unless the density has a maximum there.", "The values leave out spin–orbit coupling."], "structure": {"cell": {"a": 7.837, "b": 3.558, "c": 6.188, "beta": 107.33}, "sites": [["Cu", "2a", 0, 0, 0], ["Au", "2d", 0, 0.5, 0.5], ["Se", "4i", 0.3388, 0, 0.782]], "relaxed_in": "r²SCAN+rVV10", "starting_structure": "a calculated one from the Alexandria database"}, "values": {"mean_charges_e": {"Cu": 0.51, "Au": 0.06, "Se": -0.28}, "mean_basin_volumes_Å3": {"Cu": 12.9, "Au": 23.6, "Se": 22.9}}, "ground_state": {"method": "r²SCAN+rVV10", "program": "our DFT code", "energy_above_hull_meV_per_atom": 35, "magnetic_order": "none"}, "run_times": {"this_property": ["Our DFT code, r²SCAN+rVV10 single point with Bader charges (4 atoms, 2,800 k-points): 18 s on 16 vCPUs (AMD EPYC)."]}}